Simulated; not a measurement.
{"formula": "Ba2DySbO6", "space_group": "Fm-3m", "property": "point defect", "of": {"defect": "O vacancy"}, "method": {"name": "DD-RSH-CAM supercell at one k-point, with the atoms held where r²SCAN left them after a search in PBEsol, and corrected for its size", "program": "Our DFT code for the hybrid's energies, with VASP 6.6.1 for the search and the defect's orbitals, our DFT code for the band gap and the permittivities, and pydefect 0.10.1 for the correction", "known_error": "Seven anion vacancies' levels were 0.2 eV from measured ones on average. Those checks against measurement, and any on this hybrid's levels in the notes, took its energies from VASP, and weren't repeated with our DFT code's, which are used here."}, "notes": ["Charges from +2 to 0 were calculated, in a supercell of 60 atoms whose images lie 10.3 Å apart. There, at one mean-value k-point, away from Γ, VASP relaxed seven defect structures with PBEsol, and then, with r²SCAN, the best at each charge that the defect held. A relaxation stops, often at its first step in the second functional, once it is predicted to gain under 4 meV more in the first or 8 meV in the second, and that gain is counted. One that runs out of steps may have up to 50 meV left. The size correction (after Kumagai and Oba) uses a static permittivity of 22.", "In our tests on nine oxides of Zn, Cd or main-group metals, DD-RSH-CAM's gap was always wider than the measured one, by 0.7 eV on average. So this gap may be too wide, and levels may lie nearer one edge or both than is given.", "The remaining notes are on the crystal's structure and ground state.", "Dy is calculated as trivalent, with its 4f electrons held in the core, so their moment and levels are left out. Its PAW file is pslibrary's, regenerated with an added f projector that was set by agreement with VASP.", "The gap in r²SCAN is usually too narrow, but the 4f levels that are left out, above all Pr's and Tb's, can really lie inside a wide gap, and make the real one narrower still.", "The ground state's values with spin–orbit coupling are our DFT code's without it, plus the changes that VASP finds in r²SCAN, since our DFT code can't add it with our PAW files that hold 4f electrons in the core."], "caution": "Some of these results are doubtful; see the notes after them.", "structure": {"cell": {"a": 8.434}, "sites": [["Ba", "8c", 0.25, 0.25, 0.25], ["Dy", "4a", 0, 0, 0], ["Sb", "4b", 0.5, 0.5, 0.5], ["O", "24e", 0.2639, 0, 0]], "relaxed_in": "r²SCAN", "starting_structure": "a measured one from the Crystallography Open Database"}, "values": {"host_band_gap_eV": 7.07, "stable_charges": [2, 0], "further_charges_may_be_stable": true, "transition_levels": [{"charges": "+2/0", "above_valence_band_eV": 3.73, "below_conduction_band_eV": 3.34}]}, "ground_state": {"method": "r²SCAN", "program": "our DFT code", "energy_above_hull_meV_per_atom": 0, "magnetic_order_without_4f_moments": "none"}, "notes_on_the_results": {"notes": ["VASP then ran DD-RSH-CAM on three of the defect's structures and on the perfect cell, with the atoms held. Those are the states that were stable in r²SCAN or might become so, and the hybrid hasn't tested any other charge. The valence-band top is the perfect cell's highest level, moved by r²SCAN's step from its k-point to the true top, and the gap of 7.1 eV is DD-RSH-CAM's by our DFT code. These values leave out spin–orbit coupling, which hardly changes the ground state's gap. The 4f electrons of Dy are held in the core, so any band edge, level or trapping that they would bring is left out. DD-RSH-CAM's share of exact exchange falls from 100% at short range to 25% at long range, which is the inverse of the crystal's electronic permittivity, and is half way between at 0.3 Å. Our DFT code then ran each of VASP's DD-RSH-CAM supercells again, with its own PAW files, starting from VASP's spins, and sought no other spin. The hybrid's energies and forces, the potentials for its size corrections and the perfect cell's levels are all our DFT code's. VASP's runs give only the shapes and heights of the defect's orbitals, which decide whether a state counts, and the atoms' shares of the spin.", "As the Fermi level rises through the gap, the defect's charge goes from +2 to 0. (+2/0) lies 3.73 eV above the valence-band top and 3.34 eV below the conduction-band bottom. It takes more than one electron at once, but there the charge +1 lies 0.02 eV higher, so near that a negative U isn't shown. No negative state was found to be stable in the gap.", "Counting from the valence-band top, the study from r²SCAN's energies, in HSE06's gap of 5.6 eV, has (+2/+1) at 2.54 eV; (+1/0) at 2.66 eV. That puts (+2/+1) 3.10 eV and (+1/0) 2.98 eV below HSE06's conduction-band bottom.", "At a charge of +2, its nearest Sb (at first 1.99 Å away) moves about 0.1 Å outwards, and its nearest Dy (at first 2.23 Å away) moves about 0.1 Å outwards. At a charge of 0, its nearest Sb (at first 1.99 Å away) moves about 0.2 Å inwards, and its nearest Dy (at first 2.23 Å away) moves about 0.1 Å outwards.", "At a charge of 0, DD-RSH-CAM leaves a force of 0.8 eV/Å, net of any in the perfect cell, on an atom, so that state might gain up to some tenths of an eV by relaxing.", "No run was made at a negative charge, since the search stops where PBEsol shows no level of the defect's own for more electrons, so such a state isn't ruled out."]}, "run_times": {"this_property": ["Our DFT code, r²SCAN DFPT permittivity and Born charges with their ground state (10 atoms, 4×4×4 k-mesh, 4×4×4 k-mesh for the field's response in a reduced basis, 8×8×8 k-mesh for the sum of the electric susceptibility): 97 s on 4 vCPUs (AMD EPYC).", "Our DFT code, RPA@r²SCAN dielectric matrix at one q-point with its ground state (10 atoms, 4 k-points, 1,346 empty bands, 150 eV screening cutoff): 17 s on 16 vCPUs (Intel Xeon).", "Our DFT code, DD-RSH-CAM single point (10 atoms, 4×4×4 k-mesh): 25 s on 16 vCPUs (Intel Xeon).", "Our DFT code, DD-RSH-CAM's screened stand-in single point with band energies (10 atoms, 4×4×4 k-mesh, bands at 1 k-point): 33 s on 16 vCPUs (Intel Xeon).", "Our DFT code, r²SCAN single point (10 atoms, 4×4×4 k-mesh): 7 s on 4 vCPUs (Intel Xeon Platinum 8488C).", "Our DFT code, HSE06 single point with band energies (10 atoms, 4×4×4 k-mesh, bands at 1 k-point): 17 s on 16 vCPUs (Intel Xeon).", "Our DFT code, r²SCAN single point with band energies (10 atoms, 5×5×5 k-mesh, bands at 4 k-points): 6 s on 4 vCPUs (Intel Xeon).", "Our DFT code, r²SCAN DFPT Γ-point phonons, permittivity and Born charges with their ground state (10 atoms, 4×4×4 k-mesh, 4×4×4 k-mesh for the field's response in a reduced basis, 8×8×8 k-mesh for the sum of the electric susceptibility): 5.1 min on 4 vCPUs (Intel Xeon 6975P-C).", "pydefect, finite-size charge corrections, 10 runs: 1 to 4 s each on 4 vCPUs (AMD EPYC), summing to 23 s.", "Our DFT code, DD-RSH-CAM single point of a supercell, 4 runs (1 k-point): from 2.6 min (60 atoms) to 14 min (59 atoms, spin-polarised) on 4 vCPUs (Intel Xeon), summing to 30 min.", "Its runs, timed or not, include those on the perfect crystal, and the semilocal search for the defect's structures."]}}